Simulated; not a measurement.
{"formula": "RbCa2Ta3O10", "space_group": "P4/mmm", "property": "surface energy and band edges", "of": {"face": "(2 0 1)", "terminations": ["Rb, with O at 0.20 Å beneath it as cut", "O, with TaO2 at 0.26 Å beneath it as cut"]}, "method": {"name": "r²SCAN on a slab", "program": "dft"}, "notes": ["The cut breaks 10.1 Ca–O (2.50 to 2.78 Å), 6.7 Rb–O (3.16 Å) and 5.0 Ta–O (1.95 to 2.00 Å) bonds per nm², besides 3.4 Ca–O (2.99 Å) contacts, for the two new faces together.", "The slab's two sides differ, so its energy and stress are their means, and any pair of numbers is in the order of the terminations.", "The slab is bare and stoichiometric. A learned potential (PET-OMat) chose its cut and starting positions, from which r²SCAN relaxed it, with its middle held.", "The values leave out spin–orbit coupling.", "The remaining notes are on the crystal's structure and ground state.", "The gap in r²SCAN is typically 20 to 30% too narrow, by our tests."], "caution": "Some of these results are doubtful; see the notes after them.", "structure": {"cell": {"a": 3.902, "c": 15.117}, "sites": [["Rb", "1a", 0, 0, 0], ["Ca", "2g", 0, 0, 0.3501], ["Ta", "1d", 0.5, 0.5, 0.5], ["Ta", "2h", 0.5, 0.5, 0.219], ["O", "2e", 0, 0.5, 0.5], ["O", "2h", 0.5, 0.5, 0.1014], ["O", "2h", 0.5, 0.5, 0.371], ["O", "4i", 0, 0.5, 0.2472]], "relaxed_in": "r²SCAN", "starting_structure": "a measured one from the Crystallography Open Database", "slab": {"atoms": 144, "thickness_A": 17.4, "surface_cell": {"a": 3.9, "b": 30.48, "gamma": 90.0}}}, "values": {"mean_surface_energy_J_per_m2": null, "ionisation_energy_eV": null, "electron_affinity_eV": null}, "ground_state": {"method": "r²SCAN", "program": "dft", "energy_above_hull_meV_per_atom": 38, "magnetic_order": "none"}, "notes_on_the_results": {"notes": ["More than 3.5 Å below the face, neighbouring atoms move 0.9 Å against each other as the slab relaxes, so it may no longer be a piece of this crystal. So its figures are unreliable, and none is given as a value."], "on_the_method": {"known_error": "None applies, since it gives no value."}}, "run_times": {"this_property": ["The learned potential PET-OMat, first guess at the structure, which DFT may not use (16 atoms): 15 s on 4 vCPUs (AMD EPYC).", "The learned potential PET-OMat, screening and relaxations of candidate slabs, 4 runs (at most 128 atoms): from 3.0 min (1 face) to 17 min (13 faces) on 16 vCPUs, summing to 27 min.", "r²SCAN single point, 21 runs: from 25 s (16 atoms, 1,008 k-points) to 11 min (144 atoms, 28 k-points, cell with vacuum) on 16 vCPUs, summing to 61 min.", "r²SCAN single point, 5 runs: from 14 s (16 atoms, 78 k-points) to 20 s (16 atoms, 160 k-points) on 4 vCPUs, summing to 80 s.", "r²SCAN relaxation in a fixed cell, 9 runs (cell with vacuum): from 36 s (48 atoms, 5 k-points, 9 steps) to 9.4 min (144 atoms, 20 k-points, 6 steps) on 16 vCPUs (AMD EPYC), summing to 32 min.", "r²SCAN single point with band energies, 4 runs (cell with vacuum): from 2.4 min (80 atoms, 16 k-points, bands at 21 k-points) to 12 min (144 atoms, 28 k-points, bands at 15 k-points) on 16 vCPUs, summing to 21 min.", "r²SCAN single point with band energies (16 atoms, 36 k-points, bands at 1 k-point): 8 s on 4 vCPUs (Intel Xeon).", "HSE06 single point with band energies (16 atoms, 36 k-points, bands at 2 k-points): 14 s on 16 vCPUs (AMD EPYC).", "Together these used 38 vCPU-hours.", "These runs were for 6 cuts of its faces together."]}}